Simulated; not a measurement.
{"formula": "C10H28Cl4P4Si", "space_group": "P-1", "property": "effective masses", "method": {"name": "r²SCAN+rVV10 without spin–orbit coupling or phonons, as the bare bands' conductivity masses, averaged over each edge's carriers at 300 K", "program": "The DFT code and BoltzTraP2 26.3.1"}, "notes": ["A carrier's mass is the harmonic mean over directions.", "The distance to the next band is the least at one k-point, among the states within 0.1 eV of the edge.", "A density-of-states mass gives the effective density of states at 300 K, and can lie under the conductivity mass where a band isn't parabolic.", "Values are capped at 50 mₑ. A heavier mass is only rough, and the interpolation's noise can make it far too light.", "Coordinates of k are in the reciprocal axes of the conventional cell.", "The remaining notes are on the crystal's structure and ground state.", "In a crystal of molecules, the gap in r²SCAN+rVV10 was typically 35 to 45% narrower than by G₀W₀ in our tests."], "caution": "Some of these results are doubtful; see the notes after them.", "values": {"electron_mass_mₑ": 1.6, "electron_masses_by_direction_mₑ": {"at 3° from [1−11]": 0.98, "at 12° from [111]": 1.4, "at 17° from [10−1]": 6.8}, "electron_density_of_states_mass_mₑ": 2.6, "effective_density_of_conduction_states_at_300_K_per_cm3": 1.1e+20, "conduction_bottom_at": "near k = (0.17, 0.45, 0.25)", "distance_to_the_next_conduction_band_eV": 1.11, "hole_mass_mₑ": 17, "hole_masses_by_direction_mₑ": {"at 3° from the normal to the ac plane": 7.0, "at 15° from the normal to the ab plane": 38, "at 15° from a": "over 50"}, "hole_density_of_states_mass_mₑ": 12, "effective_density_of_valence_states_at_300_K_per_cm3": 1e+21, "valence_top_at": "Γ", "distance_to_the_next_valence_band_eV": 0.05}, "structure": {"cell": {"a": 6.585, "b": 8.539, "c": 8.982, "alpha": 90.1, "beta": 89.89, "gamma": 87.19}, "sites": [["Si", "1a", 0, 0, 0], ["C", "2i", 0.0193, 0.3613, 0.8247], ["C", "2i", 0.1864, 0.6594, 0.5517], ["C", "2i", 0.2753, 0.8427, 0.3008], ["C", "2i", 0.3536, 0.6851, 0.0209], ["C", "2i", 0.4287, 0.2202, 0.4785], ["P", "2i", 0.1568, 0.7875, 0.1282], ["P", "2i", 0.3873, 0.6747, 0.4109], ["H", "2i", 0.0463, 0.6229, 0.5005], ["H", "2i", 0.0989, 0.3953, 0.9248], ["H", "2i", 0.066, 0.537, 0.2215], ["H", "2i", 0.1307, 0.315, 0.7442], ["H", "2i", 0.1554, 0.7704, 0.6101], ["H", "2i", 0.1658, 0.9152, 0.366], ["H", "2i", 0.2368, 0.5705, 0.6325], ["H", "2i", 0.293, 0.6547, 0.9122], ["H", "2i", 0.3112, 0.175, 0.5504], ["H", "2i", 0.3571, 0.3022, 0.3991], ["H", "2i", 0.3977, 0.9175, 0.2682], ["H", "2i", 0.4032, 0.5794, 0.0816], ["H", "2i", 0.4813, 0.7599, 0.0047], ["H", "2i", 0.4975, 0.8768, 0.5837], ["Cl", "2i", 0.1489, 0.1753, 0.1426], ["Cl", "2i", 0.2549, 0.0058, 0.8356]], "relaxed_in": "r²SCAN+rVV10", "starting_structure": "a measured one from the Crystallography Open Database"}, "ground_state": {"method": "r²SCAN+rVV10", "program": "dft", "energy_above_hull_meV_per_atom": 34, "magnetic_order": "none"}, "notes_on_the_results": {"notes": ["Holes, whose edge lies at Γ: 7.02 mₑ at 3° from the normal to the ac plane, 37.6 at 15° from the normal to the ab plane and 87 at 15° from a, with a harmonic mean of 16.6. Their density-of-states mass, with all bands and valleys, is 11.9 mₑ. At the edge's own wavevector, the next band lies 0.31 eV lower. Among the states within 0.1 eV of the edge, that vertical distance falls to about 0.05 eV."], "on_the_method": {"known_error": "We have no test on crystals of molecules or on bands as narrow as its holes', whose masses depend strongly on the functional, and whose real carriers often hop as small polarons."}}, "run_times": {"this_property": ["r²SCAN+rVV10 single point with band energies, 6 runs (47 atoms, 24 k-points): from 4 s (bands at 1 k-point) to 39 s (bands at 288 k-points) on 16 vCPUs, summing to 2.0 min.", "BoltzTraP2, band interpolation and Boltzmann transport (47 atoms, 3 bands, 574 irreducible k-points): 4 s on 4 vCPUs (Intel Xeon).", "Together these used 33 vCPU-minutes."]}}